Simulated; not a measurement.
{"series": "O replaced by 2 X (1.6 per nm², or 2/9 for each (1×1) cell of the unreconstructed face), on a rearranged form of bare anatase TiO₂(001)", "what_changes": "the halogen X", "about": "These values are gathered from the members' own records, and the series may have further members that aren't given here. A pair of members is compared in the methods that have both. The methods disagree on it if two put it in opposite orders, each by more than any stated margin, and it's otherwise too close to tell if one is within that margin. Signs are counted likewise. A percentage is null where the mean size is within the margin. Agreement between methods doesn't show that they're right.", "quantities": [{"quantity": "the mean energy of O(surface) + 2 HX(g) → 2 X(surface) + H₂O(g), in eV", "methods_and_checks": ["r²SCAN+rVV10, on the lowest structures that a search on learned potentials and DFT's relaxations found. A mean or a change counts from the starting surface. RPBE, rev-vdW-DF2 and HSE06 are single points on the r²SCAN+rVV10 structures and lattice, and of those only rev-vdW-DF2 has dispersion. The cell keeps the untreated lattice, so a modified layer can be strained. Energies have no zero-point, thermal or spin–orbit terms, and none is a barrier. These values haven't been checked against measurements. The starting surface is a rearranged form, which a search with nothing added found below the surface as it was first made."], "members": [{"member": "F", "note": "Back bonds broken in the cell, besides those of the atoms that were exchanged: 1. Added atoms that lie beneath a neighbour: 0. Atoms other than H, N, O, S and halogens that lie over 1.2 Å from the starting places that they best match: 1 Ti (up to 2.4 Å). New bonds among the surface's own atoms: 5 Ti–O. A structure with no broken back bond, and no added atom beneath a neighbour, is within 0.01 eV for each added atom, which is too near to rank.", "r²SCAN+rVV10": -2.6, "RPBE": -1.67, "rev-vdW-DF2": -2.24, "HSE06": -2.27}, {"member": "Cl", "note": "Back bonds broken in the cell, besides those of the atoms that were exchanged: 1. Added atoms that lie beneath a neighbour: 0. Atoms other than H, N, O, S and halogens that lie over 1.2 Å from the starting places that they best match: 1 Ti (up to 2.4 Å). New bonds among the surface's own atoms: 4 Ti–O.", "r²SCAN+rVV10": -2.16, "RPBE": -1.0, "rev-vdW-DF2": -1.81, "HSE06": -1.74}, {"member": "Br", "note": "Back bonds broken in the cell, besides those of the atoms that were exchanged: 2. Added atoms that lie beneath a neighbour: 0. Atoms other than H, N, O, S and halogens that lie over 1.2 Å from the starting places that they best match: 1 Ti (up to 2.4 Å). New bonds among the surface's own atoms: 4 Ti–O.", "r²SCAN+rVV10": -2.28, "RPBE": -1.14, "rev-vdW-DF2": -1.92, "HSE06": -1.84}], "agreement": {"margin": 0.03, "all methods": {"on_each_member's_sign": {"agree": 3, "disagree": 0}, "on_each_pair's_order": {"agree": 3, "disagree": 0}}, "RPBE against r²SCAN+rVV10": {"on_each_member's_sign": {"agree": 3, "disagree": 0}, "on_each_pair's_order": {"agree": 3, "disagree": 0}, "mean_difference": 1.08, "mean_absolute_difference_as_percent_of_the_mean_size": 45.9, "mean_absolute_difference_in_changes_between_members_as_percent_of_their_mean_size": 52.3}, "rev-vdW-DF2 against r²SCAN+rVV10": {"on_each_member's_sign": {"agree": 3, "disagree": 0}, "on_each_pair's_order": {"agree": 3, "disagree": 0}, "mean_difference": 0.357, "mean_absolute_difference_as_percent_of_the_mean_size": 15.2, "mean_absolute_difference_in_changes_between_members_as_percent_of_their_mean_size": 2.3}, "HSE06 against r²SCAN+rVV10": {"on_each_member's_sign": {"agree": 3, "disagree": 0}, "on_each_pair's_order": {"agree": 3, "disagree": 0}, "mean_difference": 0.397, "mean_absolute_difference_as_percent_of_the_mean_size": 16.9, "mean_absolute_difference_in_changes_between_members_as_percent_of_their_mean_size": 25.0}}}, {"quantity": "the rise of the vacuum level over the slab's inside, in eV", "methods_and_checks": ["r²SCAN+rVV10, on the lowest structures that a search on learned potentials and DFT's relaxations found. A mean or a change counts from the starting surface. RPBE, rev-vdW-DF2 and HSE06 are single points on the r²SCAN+rVV10 structures and lattice, and of those only rev-vdW-DF2 has dispersion. The cell keeps the untreated lattice, so a modified layer can be strained. Energies have no zero-point, thermal or spin–orbit terms, and none is a barrier. These values haven't been checked against measurements. The starting surface is a rearranged form, which a search with nothing added found below the surface as it was first made. A rebuilt layer's shift of levels depends on the structure that its search ended in, which all the methods share. In 76 such layers a second search moved it by a mean 22% (0.24 eV) in r²SCAN+rVV10, and by up to 2 eV, with a change of sign. It moved 78 plain overlayers' shifts by a mean 4%, and seven of those by 0.05 to 0.5 eV."], "members": [{"member": "F", "r²SCAN+rVV10": 0.78, "RPBE": 0.76, "rev-vdW-DF2": 0.74, "HSE06": 0.82}, {"member": "Cl", "r²SCAN+rVV10": 0.89, "RPBE": 0.89, "rev-vdW-DF2": 0.82, "HSE06": 0.9}, {"member": "Br", "r²SCAN+rVV10": 0.95, "RPBE": 0.94, "rev-vdW-DF2": 0.85, "HSE06": 0.98}], "agreement": {"margin": 0.03, "all methods": {"on_each_member's_sign": {"agree": 3, "disagree": 0}, "on_each_pair's_order": {"agree": 2, "disagree": 0, "too_close_to_tell": 1}}, "RPBE against r²SCAN+rVV10": {"on_each_member's_sign": {"agree": 3, "disagree": 0}, "on_each_pair's_order": {"agree": 3, "disagree": 0}, "mean_difference": -0.01, "mean_absolute_difference_as_percent_of_the_mean_size": 1.1, "mean_absolute_difference_in_changes_between_members_as_percent_of_their_mean_size": 11.8}, "rev-vdW-DF2 against r²SCAN+rVV10": {"on_each_member's_sign": {"agree": 3, "disagree": 0}, "on_each_pair's_order": {"agree": 2, "disagree": 0, "too_close_to_tell": 1}, "mean_difference": -0.07, "mean_absolute_difference_as_percent_of_the_mean_size": 8.0, "mean_absolute_difference_in_changes_between_members_as_percent_of_their_mean_size": 35.3}, "HSE06 against r²SCAN+rVV10": {"on_each_member's_sign": {"agree": 3, "disagree": 0}, "on_each_pair's_order": {"agree": 3, "disagree": 0}, "mean_difference": 0.0267, "mean_absolute_difference_as_percent_of_the_mean_size": 3.1, "mean_absolute_difference_in_changes_between_members_as_percent_of_their_mean_size": 17.6}}}, {"quantity": "the energy to take off TiX₄(g), in eV", "methods_and_checks": ["r²SCAN+rVV10. Each value is one local removal from the lowest structure that a search found, with ligands from within 5 Å. What stays behind was only relaxed, so a value is an upper bound, and can jump by several eV between members with the atom that was within reach and how well its hole heals. All the methods share those structures, so their agreement doesn't make such a jump a trend in etching. None has been checked against a measurement. RPBE, rev-vdW-DF2 and HSE06 are single points on the r²SCAN+rVV10 structures and lattice, and of those only rev-vdW-DF2 has dispersion. The cell keeps the untreated lattice, so a modified layer can be strained. Energies have no zero-point, thermal or spin–orbit terms, and none is a barrier."], "members": [{"member": "F", "note": "Bonds cut: 5 Ti–O and 5 Ti–F. It had none of its 4 ligands, and took 4 from other atoms. With the rest in its lowest known form it would be 6.79 eV in r²SCAN+rVV10.", "r²SCAN+rVV10": 8.36, "RPBE": 5.13, "rev-vdW-DF2": 7.27, "HSE06": 7.38}, {"member": "Cl", "note": "Bonds cut: 4 Ti–O and 5 Ti–Cl. It had 1 of its 4 ligands, and took 3 from other atoms. With the rest in its lowest known form it would be 6.81 eV in r²SCAN+rVV10.", "r²SCAN+rVV10": 6.92, "RPBE": 4.18, "rev-vdW-DF2": 6.07, "HSE06": 5.87}], "agreement": {"margin": 0.03, "all methods": {"on_each_member's_sign": {"agree": 2, "disagree": 0}, "on_each_pair's_order": {"agree": 1, "disagree": 0}}, "RPBE against r²SCAN+rVV10": {"on_each_member's_sign": {"agree": 2, "disagree": 0}, "on_each_pair's_order": {"agree": 1, "disagree": 0}, "mean_difference": -2.98, "mean_absolute_difference_as_percent_of_the_mean_size": 39.1, "mean_absolute_difference_in_changes_between_members_as_percent_of_their_mean_size": 34.0}, "rev-vdW-DF2 against r²SCAN+rVV10": {"on_each_member's_sign": {"agree": 2, "disagree": 0}, "on_each_pair's_order": {"agree": 1, "disagree": 0}, "mean_difference": -0.97, "mean_absolute_difference_as_percent_of_the_mean_size": 12.7, "mean_absolute_difference_in_changes_between_members_as_percent_of_their_mean_size": 16.7}, "HSE06 against r²SCAN+rVV10": {"on_each_member's_sign": {"agree": 2, "disagree": 0}, "on_each_pair's_order": {"agree": 1, "disagree": 0}, "mean_difference": -1.01, "mean_absolute_difference_as_percent_of_the_mean_size": 13.3, "mean_absolute_difference_in_changes_between_members_as_percent_of_their_mean_size": 4.9}}}]}